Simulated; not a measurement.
{"formula": "Ba8Bi5Te", "space_group": "I-4", "property": "orbital make-up of the electronic states", "method": {"name": "r²SCAN+rVV10, with Löwdin's projections of the states", "program": "our DFT code", "known_error": "In our tests on 61 crystals, our DFT code and VASP agreed within 0.05 eV on a centre and 1 point on a share nine times in ten, but another choice of orbitals often changes a share by 10 to 60% of itself, and typically moves a centre by 0.1 eV, or by 0.3 for an early metal's d and 0.7 for a metal's p."}, "notes": ["Our DFT code projects the states on free atoms' orbitals, made orthogonal by Löwdin's method, and our own script averages over energy, so counts and shares are approximate.", "A shell's centre is the mean energy of the middle 80% of its filled states, over all its element's atoms, and its marks are the means around their 10% and 90% points. Its count includes its share of the bonds, so a formally empty shell has one too.", "Energies are from the Fermi level, and states are counted down to −17 eV. A shell may have gaps between its marks, so its centre is a mean and needn't be a level. Weight in a distant band can pull a mark far out, and the centre too.", "Densities of states are of both spins, and are converged to about 5%, except beside narrow peaks and in dips. Those at the Fermi level are averaged over about 0.1 eV, so beside a steep edge they take in its tail.", "The rest of the states lies in shells that aren't named, such as most elements' outer s, or in no orbital, as between the atoms. Most metals' empty p shells aren't projected on, so their neighbours' counts and shares take in part of that weight.", "The empty d shell of Ba is projected on for the shares, and not for the counts.", "The d shell of Ba is wide enough to take in part of the neighbours' states, so its weight at the Fermi level can be too high.", "These states are calculated without spin–orbit coupling, which would split Ba 5p, Bi 6p and Te 5p."], "caution": "The crystal's structure or ground state is in some doubt; see the notes after the results.", "values": {"filled_shells": {"Ba 5p": {"electrons_per_atom": 6.0, "centre_eV": -13.44, "lower_mark_eV": -13.7, "upper_mark_eV": -13.2}, "Bi 6s": {"electrons_per_atom": 1.8, "centre_eV": -9.33, "lower_mark_eV": -9.8, "upper_mark_eV": -9.2}, "Bi 6p": {"electrons_per_atom": 4.8, "centre_eV": -0.78, "lower_mark_eV": -1.6, "upper_mark_eV": -0.2}, "Te 5s": {"electrons_per_atom": 1.9, "centre_eV": -10.49, "lower_mark_eV": -11.1, "upper_mark_eV": -10.5}, "Te 5p": {"electrons_per_atom": 5.4, "centre_eV": -2.28, "lower_mark_eV": -2.5, "upper_mark_eV": -1.3}}, "states_at_the_fermi_level_per_eV_per_atom": 0.67, "mean_states_per_eV_per_atom_in_ranges_from_the_fermi_level": {"−1.5 to 0 eV": 1.25, "−0.3 to 0 eV": 1.16, "0 to 0.3 eV": 0.24, "0 to 1.5 eV": 0.049}, "shares_at_the_fermi_level_percent": {"Bi 6p": 72, "Ba 5d": 23, "Te 5p": 1, "the rest": 4}, "states_at_the_fermi_level_per_eV_per_atom_of_its_element": {"Ba 5d": 0.26, "Bi 6s": 0.005, "Bi 6p": 1.35, "Te 5s": 0.006, "Te 5p": 0.091}}, "structure": {"cell": {"a": 10.57, "c": 10.569}, "sites": [["Ba", "8g", 0.0722, 0.1776, 0.3018], ["Ba", "8g", 0.0729, 0.3219, 0.9453], ["Bi", "2a", 0, 0, 0], ["Bi", "8g", 0.1264, 0.2497, 0.6234], ["Te", "2c", 0, 0.5, 0.25]], "relaxed_in": "r²SCAN+rVV10", "starting_structure": "a calculated one from the Alexandria database"}, "ground_state": {"method": "r²SCAN+rVV10", "program": "our DFT code", "energy_above_hull_meV_per_atom": 11, "magnetic_order": "none"}, "notes_on_the_results": {"notes": ["Within 1.5 eV of the Fermi level the density of states, per eV and atom and averaged over about 0.1 eV, is highest (1.76) at −0.65 eV. It stays above half of that from −1.18 to −0.03 eV. Unaveraged, it is under 0.002, as in a gap or a very light band, from about +0.33 to +1.43 eV.", "The remaining notes are on the crystal's structure and ground state.", "The ground state's Fermi level lies about 0.3 eV below a gap of about 1.1 eV, with 1 hole between them for every 14 atoms.", "Spin–orbit coupling takes the ground state's density of states at the Fermi level from 0.67 to 0.33 per eV per atom. So large a change may come from a sharp peak, and is then unreliable."]}, "run_times": {"this_property": ["Our DFT code, r²SCAN+rVV10 single point with density of states, 2 runs (14 atoms, 5×5×5 k-mesh, 9×9×9 k-mesh for the density of states): 2.3 to 2.4 min each on 16 vCPUs (AMD EPYC).", "Of these, the runs added for the analysis of the shells (methods run: r²SCAN+rVV10) used 38 vCPU-minutes.", "Of these, the runs added for the analysis of the Fermi level (methods run: r²SCAN+rVV10) used 37 vCPU-minutes.", "A calculation may also rest on runs that weren't added for it."]}}